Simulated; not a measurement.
{"formula": "YMnGaO5", "space_group": "Pbam", "property": "a calculation that gave no result", "of": {"calculation": "magnetocrystalline anisotropy", "settings": {"functional": "r2SCAN", "self-consistent": false}}, "method": {"name": "magnetocrystalline anisotropy, for the crystal as relaxed in r²SCAN+U (U = 1.7 eV on Mn)", "program": "dft"}, "notes": ["The remaining notes are on the crystal's structure and ground state.", "In our tests on oxides, the gap in r²SCAN with a U missed measured ones by 0.5 eV on average, and was about as often too wide as too narrow.", "r²SCAN+U can choose the wrong magnetic order, or give one to a crystal that really has none."], "caution": "The crystal's structure or ground state is in some doubt; see the notes after the results.", "structure": {"cell": {"a": 7.269, "b": 8.466, "c": 5.672}, "sites": [["Y", "4g", 0.1339, 0.3311, 0], ["Mn", "4e", 0, 0, 0.2516], ["Ga", "4h", 0.1081, 0.646, 0.5], ["O", "4f", 0, 0.5, 0.2719], ["O", "4g", 0.1604, 0.057, 0], ["O", "4h", 0.1508, 0.0697, 0.5], ["O", "8i", 0.106, 0.7948, 0.2438]], "relaxed_in": "r²SCAN+U (U = 1.7 eV on Mn)", "starting_structure": "a calculated one from the Materials Project"}, "ground_state": {"method": "r²SCAN+U", "program": "dft", "energy_above_hull_meV_per_atom": 0, "magnetic_order": "ferromagnetic", "kind_of_order_is_decided_in_this_method": false}, "notes_on_the_results": {"notes": ["The anisotropy is not settled, since the spins' response to spin–orbit coupling comes out unstable. An unstable response may be the method's fault, or the calculated collinear order may be no minimum.", "The remaining notes are on the crystal's structure and ground state.", "The magnetic order is undecided, since the lowest states are too close to rank with confidence.", "The gap depends on the order: in r²SCAN+U and on the same k-points, another state, with opposed spins and no net moment, has a gap that is 0.26 eV wider."]}, "run_times": {"this_calculation": ["r²SCAN single point with force-theorem magnetic anisotropy, stopped by an error, 3 runs (32 atoms, 36 k-points, spin-polarised): 61 s to 1.7 min each on 16 vCPUs (AMD EPYC), summing to 4.0 min."]}}